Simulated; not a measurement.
{"formula": "TiS3", "space_group": "P2_1/m", "property": "Seebeck coefficient against doping and temperature", "of": {"carriers": "holes"}, "method": {"name": "Boltzmann equation at a constant relaxation time, on r²SCAN's bands with spin–orbit coupling and without rVV10", "program": "The DFT code and BoltzTraP2 26.3.1", "known_error": "In our tests on 18 doped crystals with gaps under 1 eV in r²SCAN, it missed 76 measured coefficients by 24 μV/K in the median, and nine in ten by under 100. Our checks add no k-points between the lines that a note describes, so a value can occasionally be off by several times what they show, above all where many bands cross near an edge, as in a supercell."}, "notes": ["Each mass is that of one parabolic band with as many holes and the same conductivity or Seebeck coefficient. Those are of the holes alone, and count the undoped crystal's own among them.", "While one sign of carrier conducts, the coefficient depends on how the relaxation time changes with energy, and not on its length. The second set of values has scattering in proportion to the density of states, which in doped crystals missed measurements by more, nearly always falling short, and sometimes had the wrong sign.", "Doping only moves the Fermi level in the static crystal's bands, which is crude at 10²¹ per cm³. Phonon drag and polarons are left out, and whether the crystal can be so doped or so heated isn't calculated."], "caution": "Some of these results are doubtful; see the notes after them.", "structure": {"cell": {"a": 4.996, "b": 3.402, "c": 8.818, "beta": 97.44}, "sites": [["Ti", "2e", 0.2155, 0.25, 0.3476], ["S", "2e", 0.0293, 0.25, 0.822], ["S", "2e", 0.6227, 0.25, 0.8254], ["S", "2e", 0.7381, 0.25, 0.4498]], "relaxed_in": "r²SCAN+rVV10", "starting_structure": "a measured one from the Crystallography Open Database"}, "values": {"net_doping_per_cm3": [1e+18, 1e+19, 1e+20, 1e+21], "seebeck_coefficient_microvolt_per_K": {"300 K": [532, 335, 141, 58], "600 K": [275, 402, 220, 95], "900 K": [62, 219, 275, 128]}, "seebeck_coefficient_with_scattering_by_density_of_states_microvolt_per_K": {"300 K": [514, 318, 128, 18], "600 K": [248, 364, 176, 35], "900 K": [52, 183, 211, 58]}, "seebeck_coefficient_by_axis_microvolt_per_K": {"best conducting": {"300 K": [528, 330, 135, 79], "600 K": [452, 385, 191, 123], "900 K": [-58, 140, 232, 157]}, "second": {"300 K": [544, 346, 157, 22], "600 K": [92, 436, 269, 46], "900 K": [274, 324, 325, 71]}, "third": {"300 K": [509, 313, 142, 55], "600 K": [-283, 379, 273, 110], "900 K": [-249, -102, 313, 171]}}, "conductivity_over_relaxation_time_1e18_per_ohm_m_s": {"300 K": [0.036, 0.36, 3.5, 27], "600 K": [0.069, 0.34, 3.2, 26], "900 K": [0.5, 0.59, 3.0, 25]}, "conductivity_over_relaxation_time_by_axis_1e18_per_ohm_m_s": {"best conducting": {"300 K": [0.078, 0.78, 7.4, 49], "600 K": [0.11, 0.65, 6.0, 49], "900 K": [0.88, 0.91, 4.7, 48]}, "second": {"300 K": [0.03, 0.3, 3.0, 30], "600 K": [0.09, 0.35, 3.5, 29], "900 K": [0.58, 0.82, 4.1, 26]}, "third": {"300 K": [0.00097, 0.0094, 0.078, 1.6], "600 K": [0.0055, 0.01, 0.095, 1.4], "900 K": [0.053, 0.043, 0.12, 1.4]}}, "undoped_seebeck_coefficient_microvolt_per_K": {"300 K": 88, "600 K": 48, "900 K": 41}, "undoped_seebeck_coefficient_with_scattering_by_density_of_states_microvolt_per_K": {"300 K": -33, "600 K": 38, "900 K": 34}, "undoped_seebeck_coefficient_by_axis_microvolt_per_K": {"best conducting": {"300 K": 645, "600 K": -176, "900 K": -81}, "second": {"300 K": -377, "600 K": 363, "900 K": 264}, "third": {"300 K": -809, "600 K": -424, "900 K": -261}}, "undoped_conductivity_over_relaxation_time_1e18_per_ohm_m_s": {"300 K": 0.0002, "600 K": 0.059, "900 K": 0.5}, "undoped_conductivity_over_relaxation_time_by_axis_1e18_per_ohm_m_s": {"best conducting": {"300 K": 0.00028, "600 K": 0.093, "900 K": 0.89}, "second": {"300 K": 0.00028, "600 K": 0.077, "900 K": 0.56}, "third": {"300 K": 2.9e-05, "600 K": 0.0075, "900 K": 0.055}}, "undoped_carriers_of_each_sign_per_cm3": {"300 K": 2900000000000000.0, "600 K": 9.7e+17, "900 K": 9e+18}, "fermi_level_below_the_valence_band_top_eV": {"300 K": [-0.1, -0.04, 0.04, 0.24], "600 K": [-0.23, -0.13, 0.0, 0.23], "900 K": [-0.25, -0.21, -0.05, 0.2]}, "conductivity_mass_in_electron_masses": {"300 K": [0.77, 0.78, 0.8, 1.1], "600 K": [0.85, 0.86, 0.88, 1.1], "900 K": [0.94, 0.94, 0.96, 1.1]}, "seebeck_mass_in_electron_masses": {"300 K": [1.4, 1.3, 1.2, 2.0], "600 K": [1.2, 1.2, 1.2, 1.7], "900 K": [1.3, 1.3, 1.4, 1.6]}, "highest_power_factor_over_relaxation_time_1e10_W_per_m_K2_s": {"300 K": 8.8, "600 K": 24, "900 K": 41}, "doping_at_that_power_factor_per_cm3": {"300 K": 1e+21, "600 K": 1e+21, "900 K": 1e+21}, "seebeck_coefficient_at_that_power_factor_microvolt_per_K": {"300 K": 58, "600 K": 95, "900 K": 128}, "with_a_coefficient_of_at_least_100_microvolt_per_K": {"highest_power_factor_over_relaxation_time_1e10_W_per_m_K2_s": {"300 K": 7.2, "600 K": 23}, "doping_at_that_power_factor_per_cm3": {"300 K": 7e+19, "600 K": 9e+20}, "seebeck_coefficient_at_that_power_factor_microvolt_per_K": {"300 K": 169, "600 K": 100}}, "gap_of_these_bands_eV": 0.49}, "ground_state": {"method": "r²SCAN+rVV10", "program": "dft", "energy_above_hull_meV_per_atom": 0, "magnetic_order": "none"}, "notes_on_the_results": {"notes": ["The undoped crystal's own electrons and holes change the coefficient by 10 μV/K or more up to 10¹⁹ per cm³ at 600 K and up to 10¹⁹ at 900 K, and the second set's often at heavier doping and lower temperature too. Those values hang on the gap, and on giving electrons and holes the same relaxation time. r²SCAN usually makes a gap too narrow. HSE06 gives these bands a gap of 1.08 eV.", "The bands have a gap of 0.49 eV, against a gap of 0.50 eV without spin–orbit coupling.", "Within 0.3 eV of their top, the valence bands have maxima at Γ (one valley) and at a point near k = (0.08, 0, −0.02) (2 valleys, 0.20 eV lower). Here k is in the reciprocal axes of the conventional cell. Valleys with a barrier of under 15 meV between them count as one. Where two bands cross, the interpolation can make the crossing look like a valley.", "The sums count the calculated bands' states within 1.2 eV of the band edges, with BoltzTraP2's limit on the Fermi function's argument (fd._FD_XMAX) set to 60. For the second set, our script finds the mean squared velocity at each energy in bins of 0.005 meV, on up to eight randomly shifted k-meshes.", "BoltzTraP2 interpolated the bands from 695 k-points that symmetry leaves distinct, and misses further points near the edges by about 1 meV. The crystal's lattice planes lie up to 8.7 Å apart, so each k-point near a band edge was put on a line of 12 across the zone, at right angles to those planes. As a check, the sums were repeated with lines of half as many, and with a Fourier series that is smoother from one line to the next, each time with other random shifts. That changes the given tables of Seebeck coefficients and conductivities by 3% or less, with a coefficient's size taken as at least 86 μV/K and at most 500.", "The undoped values hang on the gap, and the coefficient above all on the assumption that electrons and holes have the same relaxation time. At 300 K the two sets disagree even in its sign, so the bands alone don't settle it. At 300 K they hold only for a perfect crystal, since a real one's defects can outnumber so few carriers.", "The values without an axis are for grains of all orientations side by side. In so low a symmetry the axes are the conductivity's principal ones, which are found anew at each doping and temperature. It can conduct under 5% as well along the third as it does at best, so the coefficient there is of little use, and a few carriers of the other sign can set it.", "The highest power factor is sought among the dopings of 10¹⁷ to 10²¹ per cm³ that give the coefficient the carriers' own sign, and leave the Fermi level within 0.5 eV of the gap. At 300, 600 and 900 K it is still rising at one of those limits. At 300 and 600 K its coefficient is under 100 μV/K in size, so the carriers' own conduction of heat would leave a poor thermoelectric.", "The remaining notes are on the crystal's structure and ground state.", "Learned potentials relaxed some other structures of this formula and put them higher, and DFT didn't calculate them, so one may still be lower.", "In r²SCAN+rVV10, a gap as narrow as this crystal's is often half the real one, or less."]}, "run_times": {"this_property": ["r²SCAN single point, 2 runs (8 atoms): 7 s (72 k-points) and 28 s (288 k-points) on 4 vCPUs (Intel Xeon).", "r²SCAN single point with band energies (8 atoms, 150 k-points, bands at 244 k-points): 8 s on 16 vCPUs (AMD EPYC).", "r²SCAN single point with band energies, 2 runs (8 atoms, 150 k-points): 9 s (bands at 11 k-points) and 10 s (bands at 22 k-points) on 4 vCPUs.", "r²SCAN+SOC single point with band energies, 3 runs (8 atoms, 126 k-points): from 39 s (bands at 86 k-points) to 73 s (bands at 200 k-points) on 16 vCPUs, summing to 2.5 min.", "r²SCAN+SOC single point with band energies, 2 runs (8 atoms, 126 k-points, bands at 147 k-points): 2.5 to 3.0 min each on 4 vCPUs (Intel Xeon).", "BoltzTraP2, band interpolation and Boltzmann transport, 3 runs (8 atoms, 10 bands): from 23 s (518 irreducible k-points) to 26 s (695 irreducible k-points) on 4 vCPUs (AMD EPYC), summing to 72 s.", "BoltzTraP2, band interpolation and search for valleys (8 atoms, 10 bands, 407 irreducible k-points): 6 s on 4 vCPUs (AMD EPYC).", "Together these used 74 vCPU-minutes."]}}